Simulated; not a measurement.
{"formula": "SnGeP2", "space_group": "Ima2", "property": "Bader charges", "method": {"name": "r²SCAN, with Bader's analysis of the density", "program": "our DFT code", "known_error": "In our tests on over 100 crystals, our DFT code's and VASP's mean charges of an element differed by 0.01 e in the median, and by about 0.3 e at most, in perchlorates, where our DFT code's match a calculation with all the electrons."}, "notes": ["A Bader charge is not an oxidation state: in a salt it's usually smaller, and in an alloy it also counts how the atoms share the space.", "Our own script averages the atoms' charges, and gives any maximum of the density on a bond between two like atoms of a non-metal or metalloid to those atoms.", "Electrons between the atoms, as in an electride, count as an atom's unless the density has a maximum there.", "The values leave out spin–orbit coupling."], "structure": {"cell": {"a": 5.239, "b": 10.41, "c": 5.922}, "sites": [["Sn", "4b", 0.25, 0.1254, 0], ["Ge", "4b", 0.25, 0.6237, 0.0002], ["P", "4b", 0.25, 0.1182, 0.4361], ["P", "4b", 0.25, 0.6314, 0.4061]], "relaxed_in": "r²SCAN", "starting_structure": "a calculated one from the Alexandria database"}, "values": {"mean_charges_e": {"Sn": 0.93, "Ge": 0.59, "P": -0.76}, "mean_basin_volumes_Å3": {"Sn": 19.5, "Ge": 16.9, "P": 22.2}}, "ground_state": {"method": "r²SCAN", "program": "our DFT code", "energy_above_hull_meV_per_atom": 99, "magnetic_order": "none"}, "notes_on_the_results": {"notes": ["The remaining notes are on the crystal's structure and ground state.", "The crystal's relaxation began in space group Pna2_1 with 16 atoms in the primitive cell, and ended within 0.03 Å of the higher symmetry of space group Ima2."]}, "run_times": {"this_property": ["Our DFT code, r²SCAN single point with Bader charges (8 atoms, 600 k-points): 43 s on 4 vCPUs (Intel Xeon)."]}}